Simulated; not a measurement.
{"formula": "MnNi2Cu", "space_group": "I-4m2", "property": "magnetocrystalline anisotropy and orbital moments", "method": {"name": "r²SCAN with spin–orbit coupling, in the projected form, by second variation, summed by tetrahedra", "program": "dft", "known_error": "On 20 ferromagnetic metals in our tests, given their measured structures and orders, it had the measured easy direction for 16 and the anisotropy constant within a factor of two for 10, but another order can reverse its sign. r²SCAN has no unique form for spins that can tilt. On 60 random magnets with small cells, in the DFT code but with smearing, older PAW data and coarser k-meshes, the spin–orbit part in its multicollinear form, which we trust less, differed from the projected form's by a median of 21%, and had the other sign for 6. In the projected form, second variation came within 10% of self-consistent runs for 56 of the 58 of those that had both."}, "notes": ["The anisotropy is for 0 K, and includes the dipolar energy. We haven't tested the orbital moments against measurements.", "The remaining notes are on the crystal's structure and ground state.", "r²SCAN can give a metal moments that are too large, or that the real one lacks, and can choose the wrong order."], "caution": "The crystal's structure or ground state is in some doubt; see the notes after the results.", "structure": {"cell": {"a": 3.537, "c": 7.307}, "sites": [["Mn", "2a", 0, 0, 0], ["Ni", "2b", 0, 0, 0.5], ["Ni", "2c", 0, 0.5, 0.25], ["Cu", "2d", 0, 0.5, 0.75]], "relaxed_in": "r²SCAN", "starting_structure": "a calculated one from the Alexandria database"}, "values": {"anisotropy_constant_MJ_per_m3": -1.29, "anisotropy_energy_meV_per_magnetic_atom": -0.25, "easy_plane_at_right_angles_to": "c", "direction_is_clear_of_the_k_point_error": true, "spin_magnetisation_T": 0.08, "orbital_moments_μB": {"spins along c": {"Mn": 0.017, "Ni1": 0.027, "Ni2": 0.013}, "spins along a": {"Mn": 0.016, "Ni1": 0.031, "Ni2": 0.017}}}, "ground_state": {"method": "r²SCAN", "program": "dft", "energy_above_hull_meV_per_atom": 77, "magnetic_order": "ferrimagnetic"}, "notes_on_the_results": {"notes": ["In the calculated order, spins are parallel out to 3.54 Å, and opposed in all of the Mn–Ni1 pairs at 3.65 Å and in all of the Mn–Mn pairs at 4.43 Å. That leaves out the Ni atoms with smaller moments. An element's sites are numbered as they come in the structure. The real crystal's pattern can be another.", "Spin–orbit coupling is added to the collinear state by second variation. In r²SCAN the spin moments within atomic spheres are Mn ±3.63; Ni1 0.70 and −0.42; Ni2 0.18 μB. The magnetic atoms are taken to be those of Mn and Ni1.", "The spins lie in the plane at right angles to c. Along c they cost 0.246 meV per magnetic atom more, so K = −1.29 MJ/m³, to within about 0.04 from the k-points and how they are summed.", "In meV per magnetic atom, the energy along a less that along c is made of −0.136 from spin–orbit coupling in second variation with smearing, +0.001 from removing the smearing and −0.111 from the dipolar fields between the atoms (without a sample's shape). Half the change in each element's spin–orbit energy is Mn +0.032, Ni −0.141, Cu −0.023. That splits what two elements cause together equally between them, and would add up to the first part if second order were exact.", "Orbital moments are means over a site's atoms, projected on orthogonalised (Löwdin) atomic orbitals, in second variation, and positive where parallel to the atom's spin.", "The anisotropy field 2|K|/M would be 41.7 T, but no field, magnetic hardness or energy product is given as a value where μ₀M is under 0.2 T.", "The dipolar part is summed over the spin density of the run without spin–orbit coupling. It leaves out each atom's field on itself, taking an atom to be all the points that lie nearest to it. With touching spheres as the atoms, it would be −0.110 meV per magnetic atom, in place of −0.111.", "In its projected form, r²SCAN sees the spin density only along the direction that is being tested, so a tilt of the spins away from that direction has no exchange field.", "The finest k-mesh has 3,456 points. The directions' energies are summed on it by tetrahedra, which have no smearing but converge more slowly with the k-mesh. The density, the spin and orbital moments and the elements' shares have a Gaussian smearing of 0.1 eV. The PAW data and the cutoff, of 528 eV, are the defaults of the DFT code.", "The remaining notes are on the crystal's structure and ground state.", "Another structure of this formula, one from Alexandria in space group P4/mmm, lies 35 meV per atom below the crystal."]}, "run_times": {"this_property": ["r²SCAN single point (8 atoms, 432 k-points, spin-polarised): 27 s on 4 vCPUs (Intel Xeon).", "NumPy and SciPy, dipolar sum over the spin density: 3 s on 4 vCPUs (Intel Xeon).", "r²SCAN single point with force-theorem magnetic anisotropy, continued from the converged state (8 atoms, 432 k-points, 3,456-point k-mesh for the non-self-consistent bands, spin-polarised): 3.6 min on 4 vCPUs (Intel Xeon).", "Together these used 16 vCPU-minutes."]}}